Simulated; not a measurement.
{"formula": "SrTiF6", "space_group": "Fm-3m", "property": "Seebeck coefficient against doping and temperature", "of": {"carriers": "electrons"}, "method": {"name": "Boltzmann equation at a constant relaxation time, on r²SCAN's bands with spin–orbit coupling", "program": "The DFT code and BoltzTraP2 26.3.1", "known_error": "In our only tests with gaps over 1 eV in r²SCAN, on three oxides and TiCoSb, whose gaps reach 2.2 eV, it fell short of all 14 measured coefficients, typically by a third."}, "notes": ["BoltzTraP2 interpolated the bands from 23 k-points that symmetry leaves distinct, and misses further points near the edges by about 2 meV.", "Each mass is that of one parabolic band with as many electrons and the same conductivity or Seebeck coefficient.", "While one sign of carrier conducts, the coefficient depends on how the relaxation time changes with energy, and not on its length. The second set of values has scattering in proportion to the density of states, which in doped crystals missed measurements by more, nearly always falling short, and sometimes had the wrong sign.", "Doping only moves the Fermi level in the static crystal's bands, which is crude at 10²¹ per cm³. Phonon drag and polarons are left out, and whether the crystal can be so doped or so heated isn't calculated.", "The remaining notes are on the crystal's structure and ground state.", "The gap of a halide in r²SCAN is typically 25 to 35% too narrow, by our tests."], "caution": "Some of these results are doubtful; see the notes after them.", "structure": {"cell": {"a": 8.571}, "sites": [["Sr", "4a", 0, 0, 0], ["Ti", "4b", 0.5, 0.5, 0.5], ["F", "24e", 0.2817, 0, 0]], "relaxed_in": "r²SCAN", "starting_structure": "a calculated one, made by putting other elements into a structure from the Materials Project or the Crystallography Open Database and relaxing it with the learned potential PET-OMat"}, "values": {"net_doping_per_cm3": [1e+18, 1e+19, 1e+20, 1e+21], "seebeck_coefficient_microvolt_per_K": {"300 K": [-834, -635, -437, -238], "600 K": [-869, -670, -472, -272], "900 K": [-883, -684, -486, -285]}, "seebeck_coefficient_with_scattering_by_density_of_states_microvolt_per_K": {"300 K": [-802, -604, -406, -209], "600 K": [-850, -652, -453, -254], "900 K": [-870, -671, -473, -273]}, "conductivity_over_relaxation_time_1e18_per_ohm_m_s": {"300 K": [0.0027, 0.027, 0.27, 2.5], "600 K": [0.0014, 0.014, 0.14, 1.3], "900 K": [0.0009, 0.009, 0.089, 0.86]}, "fermi_level_above_the_conduction_band_bottom_eV": {"300 K": [-0.2, -0.14, -0.08, -0.02], "600 K": [-0.46, -0.34, -0.22, -0.1], "900 K": [-0.72, -0.54, -0.37, -0.18]}, "conductivity_mass_in_electron_masses": {"300 K": [10, 10, 11, 11], "600 K": [20, 20, 20, 21], "900 K": [31, 31, 32, 33]}, "seebeck_mass_in_electron_masses": {"300 K": [14, 14, 14, 13], "600 K": [9.1, 9.1, 9.1, 8.7], "900 K": [6.8, 6.8, 6.8, 6.5]}, "highest_power_factor_over_relaxation_time_1e10_W_per_m_K2_s": {"300 K": 14, "600 K": 9.9, "900 K": 7.0}, "doping_at_that_power_factor_per_cm3": {"300 K": 1e+21, "600 K": 1e+21, "900 K": 1e+21}, "seebeck_coefficient_at_that_power_factor_microvolt_per_K": {"300 K": -238, "600 K": -272, "900 K": -285}, "gap_of_these_bands_eV": 5.46}, "ground_state": {"method": "r²SCAN", "program": "dft", "energy_above_hull_meV_per_atom": 14, "magnetic_order": "none"}, "notes_on_the_results": {"notes": ["The electrons are so heavy that they may hop rather than move in bands, which the calculation assumes.", "The bands have a gap of 5.46 eV, against a gap of 5.49 eV without spin–orbit coupling.", "Within 0.3 eV of their bottom, the conduction bands have minima at Γ (one valley, shared by 2 bands) and at Γ (one valley, 0.04 eV higher).", "The highest power factor is sought among the dopings of 10¹⁷ to 10²¹ per cm³ that give the coefficient the carriers' own sign, and leave the Fermi level within 0.5 eV of the gap. At 300, 600 and 900 K it is still rising at one of those limits.", "The remaining notes are on the crystal's structure and ground state.", "The crystal lies 14 meV per atom above another structure of this formula, one built by analogy with a form of BaTiF₆, in space group R-3m."]}, "run_times": {"this_property": ["r²SCAN+SOC single point with band energies (8 atoms, 4×4×4 k-mesh, bands at 16 k-points): 9 s on 4 vCPUs (AMD EPYC).", "r²SCAN+SOC single point with band energies (8 atoms, 4×4×4 k-mesh, bands at 27 k-points): 8 s on 16 vCPUs (Intel Xeon).", "BoltzTraP2, band interpolation and Boltzmann transport (8 atoms, 12 bands, 23 irreducible k-points): 5 s on 4 vCPUs (AMD EPYC).", "BoltzTraP2, band interpolation and search for valleys (8 atoms, 12 bands, 23 irreducible k-points): 3 s on 4 vCPUs (AMD EPYC).", "Together these used 3.3 vCPU-minutes."]}}